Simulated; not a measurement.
{"formula": "K2NdAcTe4", "space_group": "P2/m", "property": "effective masses", "method": {"name": "r²SCAN+rVV10 without spin–orbit coupling or phonons, as the bare bands' conductivity masses, averaged over each edge's carriers at 300 K", "program": "Our DFT code and BoltzTraP2 26.3.1", "known_error": "We have no test with 4f electrons in the core, and in our tests against HSE06 with spin–orbit coupling, r²SCAN's mean masses were 8% off for the electrons of 12 semiconductors and 13% off for the holes of nine, which were mostly too light."}, "notes": ["A carrier's mass is the harmonic mean over directions.", "The distance to the next band is the least at one k-point, among the states within 0.1 eV of the edge.", "Spin–orbit coupling on its heavy atoms can change the masses markedly.", "Real 4f levels, which are left out, can lie within the gap, and then take the place of a band edge.", "Coordinates of k are in the reciprocal axes of the conventional cell.", "The remaining notes are on the crystal's structure and ground state.", "Nd is calculated as trivalent, with its 4f electrons held in the core, so their moment and levels are left out. Its PAW file is pslibrary's, regenerated with an added f projector that was set by agreement with VASP.", "The gap in r²SCAN+rVV10 is typically 20 to 30% too narrow, by our tests.", "With spin–orbit coupling a gap in r²SCAN+rVV10 is usually too narrow, so it needn't be nearer the real one than the gap without.", "The ground state's values with spin–orbit coupling are our DFT code's without it, plus the changes that VASP finds in r²SCAN, since our DFT code can't add it with our PAW files that hold 4f electrons in the core."], "caution": "The crystal's structure or ground state is in some doubt; see the notes after the results.", "values": {"electron_mass_mₑ": 0.54, "electron_masses_by_direction_mₑ": {"along b": 0.46, "at 5° from a": 0.49, "at 5° from the normal to the ab plane": 0.75}, "electron_density_of_states_mass_mₑ": 0.82, "effective_density_of_conduction_states_at_300_K_per_cm3": 1.9e+19, "conduction_bottom_at": "zone-boundary point k = (0.5, 0.5, −0.5)", "distance_to_the_next_conduction_band_eV": 0.05, "hole_mass_mₑ": 0.71, "hole_masses_by_direction_mₑ": {"along a": 0.52, "along b": 0.54, "normal to the ab plane": 2.1}, "hole_density_of_states_mass_mₑ": 1.1, "effective_density_of_valence_states_at_300_K_per_cm3": 3e+19, "valence_top_at": "Γ", "distance_to_the_next_valence_band_eV": 0.0}, "structure": {"cell": {"a": 8.154, "b": 4.701, "c": 8.549, "beta": 108.48}, "sites": [["K", "1a", 0, 0, 0], ["K", "1e", 0.5, 0.5, 0], ["Nd", "1f", 0, 0.5, 0.5], ["Ac", "1g", 0.5, 0, 0.5], ["Te", "2m", 0.2302, 0, 0.72], ["Te", "2n", 0.2476, 0.5, 0.2744]], "relaxed_in": "r²SCAN+rVV10", "starting_structure": "a calculated one from the Alexandria database"}, "ground_state": {"method": "r²SCAN+rVV10", "program": "our DFT code", "energy_above_hull_meV_per_atom": 7, "magnetic_order_without_4f_moments": "none"}, "notes_on_the_results": {"notes": ["The remaining notes are on the crystal's structure and ground state.", "The ground state's band edges weren't searched for again with spin–orbit coupling, so its gap with that may be too wide."]}, "run_times": {"this_property": ["Our DFT code, r²SCAN+rVV10 single point with band energies, 6 runs (8 atoms, 32 k-points): from 13 s (bands at 52 k-points) to 31 s (bands at 255 k-points) on 16 vCPUs (Intel Xeon), summing to 2.6 min.", "Our DFT code, r²SCAN+rVV10 single point with band energies (8 atoms, 32 k-points, bands at 1 k-point): 24 s on 4 vCPUs (Intel Xeon).", "BoltzTraP2, band interpolation and Boltzmann transport (8 atoms, 6 bands, 811 irreducible k-points): 20 s on 4 vCPUs (AMD EPYC).", "Together these used 44 vCPU-minutes."]}}